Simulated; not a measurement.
{"formula": "C8H5NO8U", "space_group": "C2/c", "property": "orbital make-up of the electronic states", "method": {"name": "r²SCAN+rVV10, with Löwdin's projections of the states", "program": "our DFT code", "known_error": "In our tests on 61 crystals, our DFT code and VASP agreed within 0.05 eV on a centre and 1 point on a share nine times in ten, but another choice of orbitals often changes a share by 10 to 60% of itself, and typically moves a centre by 0.1 eV, or by 0.3 for an early metal's d and 0.7 for a metal's p."}, "notes": ["Our DFT code projects the states on free atoms' orbitals, made orthogonal by Löwdin's method, and our own script averages over energy, so counts and shares are approximate.", "A shell's centre is the mean energy of the middle 80% of its filled states, over all its element's atoms, and its marks are the means around their 10% and 90% points. Its count includes its share of the bonds, so a formally empty shell has one too.", "Energies are from the valence-band top, and states are counted down to −12 eV. A shell may have gaps between its marks, so its centre is a mean and needn't be a level. Weight in a distant band can pull a mark far out, and the centre too.", "In reality the 5f states of U are much changed by spin–orbit coupling and by correlation, which are left out, so their figures are only a rough guide.", "The shares of the highest filled and the lowest empty state are means over any states that are degenerate with them. Those within 0.3 eV can differ, since a flatter band nearby can outweigh that state.", "The rest of the states lies in shells that aren't named, such as most elements' outer s, or in no orbital, as between the atoms. Most metals' empty p shells aren't projected on, so their neighbours' counts and shares take in part of that weight.", "The d shell of U is wide enough to take in part of the neighbours' states, so its weight in the filled states can be too high.", "The remaining notes are on the crystal's structure and ground state.", "Where empty 5f levels set the gap, that in r²SCAN+rVV10 can be far narrower than a hybrid functional's, and we haven't tested it against measurement.", "With spin–orbit coupling a gap in r²SCAN+rVV10 is usually too narrow, so it needn't be nearer the real one than the gap without."], "caution": "Some of these results are doubtful; see the notes after them.", "structure": {"cell": {"a": 10.338, "b": 11.804, "c": 8.694, "beta": 106.49}, "sites": [["N", "4e", 0, 0.0277, 0.25], ["H", "4e", 0, 0.9405, 0.25], ["H", "8f", 0.2068, 0.0292, 0.3532], ["H", "8f", 0.215, 0.2432, 0.3531], ["U", "4e", 0, 0.6258, 0.25], ["C", "4e", 0, 0.2574, 0.25], ["C", "4e", 0, 0.3843, 0.25], ["C", "8f", 0.1183, 0.0817, 0.308], ["C", "8f", 0.1205, 0.1985, 0.3082], ["C", "8f", 0.2219, 0.1921, 0.9691], ["O", "8f", 0.0711, 0.3658, 0.5868], ["O", "8f", 0.1101, 0.4362, 0.2713], ["O", "8f", 0.1184, 0.192, 0.8509], ["O", "8f", 0.2171, 0.392, 0.9579]], "relaxed_in": "r²SCAN+rVV10", "starting_structure": "a measured one from the Crystallography Open Database"}, "values": {"filled_shells": {"N 2p": {"electrons_per_atom": 3.5, "centre_eV": -6.63, "lower_mark_eV": -11.1, "upper_mark_eV": -2.4}, "H 1s": {"electrons_per_atom": 0.6, "centre_eV": -6.01, "lower_mark_eV": -10.1, "upper_mark_eV": -3.3}, "U 6d": {"electrons_per_atom": 1.7, "centre_eV": -3.58, "lower_mark_eV": -6.8, "upper_mark_eV": -1.5}, "U 5f": {"electrons_per_atom": 2.6, "centre_eV": -1.66, "lower_mark_eV": -3.8, "upper_mark_eV": -0.4}, "C 2p": {"electrons_per_atom": 2.4, "centre_eV": -5.24, "lower_mark_eV": -10.3, "upper_mark_eV": -1.3}, "O 2p": {"electrons_per_atom": 4.5, "centre_eV": -2.8, "lower_mark_eV": -6.5, "upper_mark_eV": -0.6}}, "shares_within_0.3_eV_of_the_valence_band_top_percent": {"O 2p": 79, "C 2p": 8, "U 5f": 4, "the rest": 8}, "shares_within_0.3_eV_of_the_conduction_band_bottom_percent": {"U 5f": 96, "O 2p": 2, "C 2p": 1, "the rest": 1}, "shares_of_the_highest_filled_state_percent": {"O 2p": 80, "C 2p": 8, "U 5f": 3, "N 2p": 1, "the rest": 7}, "shares_of_the_lowest_empty_state_percent": {"U 5f": 96, "C 2p": 2, "O 2p": 1}}, "ground_state": {"method": "r²SCAN+rVV10", "program": "our DFT code", "energy_above_hull_meV_per_atom": 162, "magnetic_order": "none"}, "notes_on_the_results": {"notes": ["What a shell has below the lowest energy that is counted, as in the 2s bands of N, O and F, is left out, so its count can be short. That limit may run through a band here, so the marks and centres of N 2p, H 1s and C 2p may depend on it.", "The remaining notes are on the crystal's structure and ground state.", "Its volume ends 6% smaller than in the measured structure from which it began. The calculation leaves out thermal and zero-point expansion."]}, "run_times": {"this_property": ["Our DFT code, r²SCAN+rVV10 single point with density of states (46 atoms, 48 k-points, 448-point k-mesh for the density of states): 1.9 min on 16 vCPUs (AMD EPYC)."]}}